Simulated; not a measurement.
{"material": "amorphous SiO₂/largely crystalline HfO₂ with an oxide layer of 75% La and 25% Tl", "family": "dipole layers between amorphous silica and largely crystalline hafnia", "design": {"dopant": "Tl", "codopant": "La", "share": 75}, "added_cations_1e14_per_cm2": {"La": 5.44, "Tl": 1.81}, "method": "Learned potentials made this structure. NEP89 quenched the two films, and PET-MAD relaxed them, and then, with every mass set to 25 u, melted the middle of the stack at 5000 K, held it at 3200 K for 4.5 ps, cooled it to 1400 K in 9 ps and then to 100 K, and relaxed it. r²SCAN at 500 eV (PAW, Γ point, dipole correction) then relaxed it for up to 12 steps, towards 0.12 eV/Å. Atoms tagged 0 stayed where the potentials put them, and those tagged 2 moved as one body. The undoped stacks' and crystalline oxides' values were calculated beforehand in the DFT code, with the same PAW files. A threshold shift is the vacuum step of a blank, which is the same stack with a layer of HfO₂, less this stack's.", "check_against_measurements": "This method missed its check: for six elements, differences between mean shifts were 0.32 V off, where 0.25 was allowed and predicting no change gives 0.44. That supports a large change's direction, and not its size. The other quantities are unchecked. No measured shift was compared for Tl.", "limits": "There is no silicon channel, gate metal or fixed charge, and the layer was put at the interface by hand. The potentials have no explicit long-range electrostatics. PET-MAD's energies favour large dipoles more than r²SCAN's do, so it probably exaggerates differences between layers. The slab's free faces can set its gap. The melt's height is fixed by an assumed volume for each oxide, which the added thickness mostly repeats.", "note": "This is one small glass. Its step scatters from glass to glass by 0.6 to 1.2 V, depending on the layer, so only the mean of many is a prediction. A state's shares are as the DFT code divides it among the atoms, and another division would give other shares.", "zero_of_the_shifts": "The blank only adds HfO₂ to HfO₂, which should shift nothing, yet its vacuum step lies 0.26 ± 0.05 V from that of the stack with no layer, for an unknown cause. So the zero of these shifts is unsure by about that much, and those from the blank were mostly more negative than the measured ones.", "threshold_shift_of_all_cells_V": {"mean": -0.825, "standard_error": 0.069, "cells": 127, "mean_from_the_stack_with_no_layer": -0.556}, "r2SCAN": {"vacuum_step_hafnia_less_silica_eV": -0.656, "slab_gap_eV": 3.876, "highest_filled_state_shares": {"O": 0.61, "Si": 0.0, "Hf": 0.04, "Tl": 0.33, "La": 0.02}, "lowest_empty_state_shares": {"O": 0.37, "Si": 0.02, "Hf": 0.23, "Tl": 0.02, "La": 0.37}, "threshold_shift_V": -0.14, "largest_force_left_eV_per_angstrom": 0.875, "dopants": {"La": {"effective_coordination_number": 5.61, "oxygen_bond_angstrom": 2.471, "share_of_its_oxygens_on_Si": 0.4, "share_of_its_oxygens_on_Hf": 0.56}, "Tl": {"effective_coordination_number": 4.39, "oxygen_bond_angstrom": 2.744, "share_of_its_oxygens_on_Si": 0.6, "share_of_its_oxygens_on_Hf": 0.4}}, "Si_O_Si_bridges": 44, "oxygens_on_one_Si": 8, "O_O_bonds": 0}, "structure_from_the_learned_potentials": {"cell_angstrom": [10.5, 10.5, 29.0], "elements": "O Si O O Si O O O Si O O O Si Si O O Si O O Si Si Si O O O O O O O Si Si O O Si O Si Si O Si O O O O O O O Si O O Si O Si O Si O Si O O O Si O O O Si O O Si Si O O O O O O Hf O O Hf O Hf O Hf O O Hf O O O O O O Hf O O Hf Hf O O Hf O Hf O O O O O O Hf Hf Hf O Hf O Hf Hf O Hf O O O O Hf O O O Hf Hf O O Hf O O O Hf O O Hf O O O Hf O O O O O O O Tl O La O O La O La O La Tl La O La", "tags": "111010011110011110000000011011011100110100001000111110100110100100001011222122221211212122112121111122112111112221121122112212211222121112221221111111111111111111", "positions_angstrom": [[1.851, 10.172, 11.05], [9.907, 9.211, 13.219], [5.973, 6.142, 8.961], [5.727, 4.44, 7.134], [5.112, 8.318, 11.42], [9.86, 3.636, 5.734], [4.069, 10.345, 7.473], [7.796, 8.223, 10.325], [2.037, 1.243, 10.735], [6.819, 3.731, 9.398], [6.295, 7.298, 12.02], [3.89, 1.062, 5.13], [5.192, 7.603, 5.918], [7.198, 2.164, 9.348], [3.525, 1.24, 14.161], [3.117, 5.922, 9.091], [1.522, 6.35, 9.195], [2.062, 2.992, 5.483], [9.553, 6.292, 5.892], [6.739, 4.906, 8.291], [4.602, 10.347, 5.927], [10.162, 10.208, 6.36], [0.714, 2.523, 7.67], [4.682, 3.587, 5.046], [3.867, 2.398, 7.389], [8.831, 6.168, 11.561], [4.836, 1.81, 11.91], [0.279, 1.008, 5.563], [8.718, 2.003, 8.762], [8.702, 8.811, 9.154], [3.622, 2.554, 5.769], [0.631, 5.463, 10.239], [4.062, 3.756, 13.682], [7.892, 7.449, 11.73], [6.201, 0.14, 6.095], [4.479, 6.776, 8.762], [0.816, 8.974, 10.75], [0.607, 1.671, 10.083], [4.22, 1.172, 8.415], [3.235, 1.272, 9.65], [7.399, 4.626, 5.158], [4.439, 8.884, 5.22], [8.222, 4.952, 7.605], [5.248, 6.187, 5.123], [5.828, 1.384, 8.828], [1.017, 6.368, 7.599], [5.783, 4.693, 5.541], [9.318, 7.638, 8.228], [1.499, 7.867, 9.796], [3.682, 2.346, 12.998], [5.758, 9.882, 11.388], [6.174, 0.911, 11.801], [0.253, 4.892, 12.946], [8.778, 4.847, 6.058], [8.476, 8.334, 13.012], [7.301, 9.563, 6.598], [8.658, 9.953, 5.819], [2.344, 2.221, 11.99], [4.033, 8.397, 12.592], [10.303, 7.266, 6.983], [7.336, 1.575, 10.876], [10.142, 0.188, 7.914], [4.367, 7.405, 7.288], [10.061, 5.035, 11.491], [7.586, 9.566, 8.2], [0.325, 8.695, 6.33], [10.347, 1.604, 8.681], [0.586, 2.57, 6.055], [9.311, 3.647, 11.18], [6.732, 8.081, 6.195], [9.926, 9.465, 10.036], [4.57, 7.926, 9.942], [8.698, 9.307, 21.94], [5.199, 6.584, 22.139], [1.7, 8.058, 23.525], [5.211, 7.381, 18.584], [3.441, 1.663, 23.948], [10.446, 0.222, 22.418], [5.192, 4.055, 21.942], [10.446, 5.471, 22.425], [10.434, 10.478, 20.255], [5.201, 8.058, 23.529], [10.415, 7.939, 20.011], [3.458, 5.148, 20.322], [6.947, 0.22, 22.426], [3.385, 2.677, 19.557], [6.945, 1.66, 23.954], [8.622, 2.34, 18.129], [10.449, 9.354, 23.892], [1.697, 6.584, 22.137], [8.001, 3.686, 14.995], [8.661, 3.66, 19.8], [1.696, 1.334, 22.133], [8.65, 10.306, 18.175], [8.693, 2.807, 23.53], [1.714, 9.149, 19.786], [0.465, 2.058, 16.76], [8.714, 4.983, 18.273], [6.949, 1.059, 18.388], [7.006, 7.873, 20.112], [1.693, 2.806, 23.526], [6.952, 9.354, 23.902], [3.356, 7.868, 19.976], [6.998, 5.072, 20.28], [3.448, 6.914, 23.948], [3.464, 10.33, 20.276], [6.765, 2.569, 19.795], [5.065, 3.694, 19.864], [10.325, 1.035, 18.349], [3.355, 6.335, 18.582], [10.445, 1.659, 23.95], [3.447, 5.471, 22.424], [8.698, 6.585, 22.138], [5.195, 8.22, 16.712], [1.745, 3.757, 19.896], [8.696, 1.337, 22.136], [10.419, 6.423, 18.614], [6.64, 6.408, 16.597], [3.451, 9.356, 23.9], [10.45, 6.912, 23.953], [3.746, 9.358, 15.903], [8.666, 9.023, 19.823], [5.204, 9.305, 21.944], [5.197, 1.333, 22.14], [3.628, 6.83, 16.604], [8.7, 8.058, 23.526], [6.946, 5.47, 22.427], [5.16, 4.831, 18.242], [6.844, 0.942, 13.266], [3.446, 0.22, 22.423], [6.936, 4.102, 23.903], [1.703, 9.305, 21.939], [5.952, 2.118, 17.025], [5.193, 2.808, 23.528], [6.919, 10.452, 20.253], [1.311, 10.114, 18.0], [5.133, 9.053, 19.897], [8.687, 4.057, 21.945], [6.95, 6.91, 23.954], [1.693, 4.055, 21.943], [6.992, 6.342, 18.683], [10.438, 4.102, 23.899], [3.442, 4.105, 23.9], [1.657, 4.988, 18.328], [10.373, 5.133, 20.282], [5.61, 9.852, 18.046], [1.646, 7.545, 18.279], [8.64, 7.567, 18.196], [2.494, 5.764, 13.417], [9.791, 0.264, 12.917], [8.867, 2.326, 12.882], [6.518, 8.836, 15.391], [0.085, 2.619, 19.678], [1.701, 8.321, 16.104], [0.437, 8.401, 12.223], [4.958, 9.996, 14.02], [10.385, 6.372, 16.499], [5.871, 3.957, 15.812], [3.117, 1.459, 16.812], [8.447, 7.575, 15.618], [10.298, 8.872, 14.762], [9.816, 3.91, 16.306]]}, "structure_after_r2SCAN": {"cell_angstrom": [10.5, 10.5, 29.0], "elements": "O Si O O Si O O O Si O O O Si Si O O Si O O Si Si Si O O O O O O O Si Si O O Si O Si Si O Si O O O O O O O Si O O Si O Si O Si O Si O O O Si O O O Si O O Si Si O O O O O O Hf O O Hf O Hf O Hf O O Hf O O O O O O Hf O O Hf Hf O O Hf O Hf O O O O O O Hf Hf Hf O Hf O Hf Hf O Hf O O O O Hf O O O Hf Hf O O Hf O O O Hf O O Hf O O O Hf O O O O O O O Tl O La O O La O La O La Tl La O La", "tags": "111010011110011110000000011011011100110100001000111110100110100100001011222122221211212122112121111122112111112221121122112212211222121112221221111111111111111111", "positions_angstrom": [[1.766, 10.076, 11.026], [9.807, 8.767, 13.495], [5.952, 6.109, 8.976], [5.727, 4.44, 7.134], [5.07, 8.129, 11.366], [9.86, 3.636, 5.734], [4.069, 10.345, 7.473], [7.732, 7.994, 10.212], [2.021, 1.12, 10.724], [6.833, 3.698, 9.396], [6.229, 7.042, 11.864], [3.89, 1.062, 5.13], [5.192, 7.603, 5.918], [7.174, 2.113, 9.365], [4.003, 0.683, 14.01], [3.107, 5.949, 9.12], [1.502, 6.362, 9.199], [2.062, 2.992, 5.483], [9.553, 6.292, 5.892], [6.739, 4.906, 8.291], [4.602, 10.347, 5.927], [10.162, 10.208, 6.36], [0.714, 2.523, 7.67], [4.682, 3.587, 5.046], [3.867, 2.398, 7.389], [8.844, 6.067, 11.675], [4.809, 1.551, 11.619], [0.279, 1.008, 5.563], [8.734, 2.019, 8.839], [8.648, 8.763, 9.164], [3.622, 2.554, 5.769], [0.658, 5.459, 10.256], [4.299, 3.214, 13.62], [7.824, 7.326, 11.678], [6.201, 0.14, 6.095], [4.479, 6.776, 8.762], [0.681, 8.905, 10.811], [0.592, 1.624, 10.102], [4.22, 1.172, 8.415], [3.175, 1.241, 9.604], [7.399, 4.626, 5.158], [4.439, 8.884, 5.22], [8.222, 4.952, 7.605], [5.248, 6.187, 5.123], [5.82, 1.382, 8.773], [1.017, 6.368, 7.599], [5.783, 4.693, 5.541], [9.318, 7.638, 8.228], [1.366, 7.876, 9.778], [3.814, 1.851, 12.934], [5.821, 9.6, 11.51], [6.126, 0.657, 11.806], [0.581, 5.438, 13.01], [8.778, 4.847, 6.058], [8.282, 8.354, 12.875], [7.301, 9.563, 6.598], [8.658, 9.953, 5.819], [2.357, 1.909, 12.112], [3.949, 8.071, 12.474], [10.303, 7.266, 6.983], [7.284, 1.328, 10.807], [10.142, 0.188, 7.914], [4.367, 7.405, 7.288], [10.229, 5.132, 11.672], [7.586, 9.566, 8.2], [0.325, 8.695, 6.33], [10.347, 1.604, 8.681], [0.586, 2.57, 6.055], [9.656, 3.646, 11.554], [6.732, 8.081, 6.195], [9.78, 9.475, 10.134], [4.563, 7.981, 9.847], [8.512, 7.385, 21.375], [5.012, 4.662, 21.574], [1.513, 6.136, 22.96], [5.038, 5.549, 17.954], [3.254, -0.26, 23.384], [10.259, -1.7, 21.854], [5.005, 2.132, 21.377], [10.259, 3.548, 21.861], [10.281, 8.586, 19.739], [5.014, 6.135, 22.964], [10.255, 6.09, 19.5], [3.238, 3.26, 19.725], [6.76, -1.702, 21.861], [3.19, 0.812, 18.967], [6.758, -0.262, 23.389], [8.585, 0.494, 17.57], [10.262, 7.431, 23.327], [1.51, 4.661, 21.572], [8.324, 2.873, 14.488], [8.466, 1.793, 19.251], [1.509, -0.588, 21.568], [8.54, 8.454, 17.683], [8.506, 0.884, 22.965], [1.585, 7.247, 19.233], [0.796, 0.498, 16.898], [8.561, 3.133, 17.726], [6.852, -0.824, 17.754], [6.794, 5.987, 19.567], [1.507, 0.884, 22.961], [6.765, 7.431, 23.337], [3.226, 5.968, 19.428], [6.788, 3.19, 19.7], [3.262, 4.992, 23.384], [3.305, 8.446, 19.701], [6.533, 0.715, 19.055], [4.866, 1.855, 19.297], [10.21, -0.821, 17.998], [3.18, 4.493, 17.967], [10.259, -0.263, 23.385], [3.26, 3.549, 21.859], [8.511, 4.662, 21.573], [5.068, 6.366, 16.044], [1.508, 1.865, 19.288], [8.509, -0.585, 21.572], [10.261, 4.634, 18.108], [6.519, 4.636, 16.024], [3.264, 7.434, 23.335], [10.263, 4.989, 23.388], [3.663, 7.549, 15.253], [8.472, 7.145, 19.278], [5.017, 7.382, 21.379], [5.01, -0.589, 21.575], [3.424, 5.027, 16.01], [8.513, 6.135, 22.962], [6.759, 3.547, 21.862], [4.988, 2.958, 17.639], [6.816, 0.79, 13.243], [3.259, -1.702, 21.858], [6.75, 2.18, 23.338], [1.516, 7.383, 21.374], [6.141, -0.015, 16.088], [5.006, 0.886, 22.963], [6.751, 8.558, 19.691], [1.195, 8.291, 17.505], [4.98, 7.19, 19.302], [8.501, 2.134, 21.38], [6.764, 4.988, 23.389], [1.507, 2.133, 21.378], [6.818, 4.509, 18.115], [10.252, 2.18, 23.334], [3.255, 2.183, 23.335], [1.403, 3.151, 17.739], [10.201, 3.282, 19.724], [5.487, 8.006, 17.442], [1.492, 5.722, 17.728], [8.468, 5.709, 17.699], [3.219, 5.406, 12.369], [9.901, -0.117, 13.694], [8.974, 1.757, 12.623], [6.483, 7.112, 14.896], [-0.194, 0.731, 19.426], [1.522, 6.544, 15.47], [0.328, 8.335, 12.263], [5.262, 9.109, 14.268], [10.264, 4.62, 15.994], [5.884, 2.348, 15.228], [3.051, -0.5, 16.764], [8.449, 5.615, 14.906], [10.04, 7.781, 14.779], [9.983, 2.12, 16.022]]}, "run_times": ["melt and quench of 2 cells with the learned potential PET-MAD, 64 runs (162 atoms): 4,202 to 8,250 s each on 4 vCPUs (AMD EPYC).", "r²SCAN relaxation, 127 runs (162 atoms): 141 to 1,299 s each on 16 vCPUs (AMD EPYC, Intel Xeon).", "HSE06 single point, 4 runs (162 atoms): 503 to 770 s each on 16 vCPUs (AMD EPYC, Intel Xeon)."]}